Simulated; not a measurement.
{"what": "the O 1s and In 3d XPS lines at a defect", "defect": "interstitial O", "place": "6.4 Å into the amorphous InGaZn₄O₇ from interface 2, amorphous InGaZn₄O₇ over amorphous Al₂O₃", "stack": "amorphous Al₂O₃ on amorphous InGaZn₄O₇", "series": ["XPS lines: interstitial O in a stack of amorphous Al₂O₃ on amorphous InGaZn₄O₇, by its depth at interface 2, amorphous InGaZn₄O₇ over amorphous Al₂O₃"], "model": "The clean cell has 273 atoms and is 11.0 × 11.0 Å in the plane. It repeats 14 Å of amorphous InGaZn₄O₇ and 11 Å of amorphous Al₂O₃, with no vacuum. The periodic stack has 14 Å of amorphous InGaZn₄O₇ and 11 Å of amorphous Al₂O₃, with two abrupt interfaces and no hydrogen. Both glasses were melted and quenched together, with walls to keep their cations from mixing, on the learned potential NEP89, and then annealed on the learned potential PET-MAD, while a restraint kept the layers from polarising along the normal. This one was chosen from 10 that r²SCAN relaxed, by their energies, gaps, built-in fields and odd coordinations. r²SCAN aged it by keeping whichever of 490 local disturbances lowered it, and relaxed its atoms and its period at a fixed area. The disorder of so small a cell leaves a built-in field of about 0.6 V/nm in the amorphous Al₂O₃, in r²SCAN. It is one model of many possible local structures.", "method": "XPS binding energies by ΔSCF in VASP 6.6.1, with plane waves to 420 eV and PAW potentials, in the screened hybrid HSE06, the meta-GGA r²SCAN and the GGA PBEsol, each self-consistent. A binding energy is the total energy with one core electron taken from one atom, less the ground state's, with the atoms held. The valence electrons relax about the hole. The hole is spherical and has no spin, and the other core electrons are frozen, so there are no multiplets, spin–orbit splittings, satellites or widths. The structures were relaxed beforehand in our DFT code's HSE06. The runs have the one k-point (¼, ¼, ¼). The electron leaves the cell, and the hole's periodic images are removed by this study's own solution of Komsa and Pasquarello's model, with the layers' calculated optical permittivities. That leaves a lone hole at its nearest interface, with the thick layer on each side going on for ever, and with any layer of under 8.5 Å between them as it is. No layer has free carriers. The defect has the lowest form that a search found near its site, from starts that were built by rule or proposed by learned potentials. It's named as it was built, and its bonds show what it became. Only a few of the added and near atoms have a hole. Most near ones were picked for a bond to an added atom or for the largest change of their potential in our DFT code, so they aren't typical. Each charge has the spin that a search for lower electronic states found in our DFT code, and keeps it with the hole. Of the charges that stayed at the defect, those given are up to three that HSE06 has lowest as the Fermi level crosses the upper half of the gap of amorphous InGaZn₄O₇, with the one at its top, and the neutral one of a bare O vacancy. None under −4 was tried, and those over +4 only for some impurities and added protons. The defect's own images are removed by that model too, with static permittivities, and its cell is lined up with the clean stack at the far atoms. The PAW files are Al_GW, Ga_d, In_d, O and Zn. VASP's warning from BRMIX comes once, as a charged cell's run starts from neutral atoms' densities, and is harmless there. Where mixing didn't settle, a run went on by direct minimisation, and any error from FEXCP is that first try's.", "known_errors": "Against measurements, this study's HSE06 values (r²SCAN's at metals) were off on average by 0.32 eV (28.4%) in 55 shifts of atoms at interfaces or defects (with the right sign in 50 of the 51 of 0.3 eV or more), 0.33 eV (12.1%) in 16 shifts between layers (with the right sign in 16 of the 16 of 0.3 eV or more) and 0.42 eV (42% of a typical shift of 1 eV) in 38 lines counted from another element's or from a metal's Fermi level. Our marks are 25% with nine right signs in ten for each of the first two groups, and 0.5 eV for the third. By those, the first misses. Without GeO₂'s values, whose miss led us to change Ge's PAW file, the first group was 0.29 eV (26.6%) off, and the first misses. 49 more measured values have no calculated one. A measured peak's assignment to a bonding is itself often inferred, and some were measured on another shell, as Ga's and Ge's 3d. Of the shifts in the first two groups, O's 12 were 0.50 eV (32.1%) off; In's 2 were 0.20 eV (41%) off, too small. As a test of the frozen core, HSE06's shifts between gas molecules were set against all-electron ΔSCF in PySCF: O 1s was, on average over 15 shifts, 0.02 eV (1%) off; In 3d was, in one shift, within 0.01 eV (1%). In r²SCAN, a cell of twice the area moved six shifts in three clean stacks by up to 0.04 eV (4% of a shift of 1 eV), and a 4 × 4 mesh of k-points by up to 0.01. A shift between two layers includes this model's interface dipole. Its error can only be judged from the band offsets, which have the functional's own error too. Over this study's defects the size checks average 0.02, 0.03 and 0.07 eV at charges 0, ±1 and ±2 (about 9, 3 and 6% of the initial-state changes), though far-reaching forms have none. At ±3 and ±4, where few have one, the correction for the defect's images averages 0.4 eV (25%). No higher charge has one, so those are the least sure. ", "notes": ["With the defect in charge 0, the added atom has displaced one of the stack's own, which leaves O131 as the interstitial, and the place and centre given are O131's; O139 lies 3.5 Å from its own site in the clean stack; 12 bonds beyond the defect's own atoms have formed or broken, so the changes include a rearrangement of the stack.", "With the defect in charge −2, 11 bonds beyond the defect's own atoms have formed or broken, so the changes include a rearrangement of the stack.", "No value is given where the far atoms' levels don't move as a lone hole would move them, so that its images can't be removed. That is so in PBEsol for O139 in charge 0."], "conventions": "A shift is positive where the binding energy is higher, and counts from a layer's mean line in the clean stack: O 1s and In 3d from that of the amorphous InGaZn₄O₇ and O 1s from that of the amorphous Al₂O₃. A mean line is that of the layer's regular inner atoms, with their mean initial state and the mean screening of up to three of them. A shift's initial-state part is that of the core's Kohn–Sham level in the ground state, and its final-state part is the rest, which comes from how the hole is screened. Where both layers have an element, each atom's shift counts from the layer in which it lies. No shift between the two layers is given, since this model's interface dipole is probably far from a real stack's. Each binding energy is calculated as a difference from the same line in a gas, and put on an absolute scale by the measured O 1s at 539.9 eV in H₂O (as given in Huang, J. Chem. Theory Comput., 20, 7990, 2024). A shift uses no measured value. The valence edge of amorphous InGaZn₄O₇ is its bulk's, at the layer's middle in the clean stack, in each functional's own bands, and a crystal's includes spin–orbit coupling. Its distance from this cell's last filled level is our DFT code's, with r²SCAN's for PBEsol. A measurement from the Fermi level is higher by that level's height over the edge. An IAO charge is an atom's charge in our DFT code's intrinsic atomic orbitals, in HSE06, without the hole. Atoms keep their numbers in the clean stack. A depth counts from the plane that divides two layers, which an interface's own atoms can lie on either side of. Interface 1 is amorphous InGaZn₄O₇ under amorphous Al₂O₃. Interface 2 is amorphous InGaZn₄O₇ over amorphous Al₂O₃. Added atoms follow the last. A change is an atom's binding energy with the defect, less its own in the clean stack. Places in Å count from the defect's centre, with z across the layers. A size check is what a cell of twice the area, relaxed again, would add to a line's initial-state part, going by the potential at that atom in our DFT code's HSE06. The values don't include it.", "mean_lines_of_the_clean_stack": [{"line": "In 3d", "layer": "amorphous InGaZn₄O₇", "inner_atoms": 8, "of_which_a_hole_counts_in_the_mean": 3, "shift_eV": "the zero", "In 3d binding energy from the valence edge of amorphous InGaZn₄O₇, less that of gaseous InCl₃ from the vacuum, eV": {"HSE06": -10.81, "r²SCAN": -10.08, "PBEsol": -9.91}, "standard_deviation_of_their_initial_state_shifts_in_PBEsol_eV": 0.33, "slope_of_the_layer's_initial_state_shifts_along_z_in_PBEsol_eV_per_nm": -0.35, "part of the line that is screening by the other layers, in the continuum model, eV": 0.03}, {"line": "O 1s", "layer": "amorphous InGaZn₄O₇", "inner_atoms": 42, "of_which_a_hole_counts_in_the_mean": 3, "shift_eV": "the zero", "O 1s binding energy from the valence edge of amorphous InGaZn₄O₇, eV": {"HSE06": 527.95, "r²SCAN": 528.76, "PBEsol": 529.07}, "standard_deviation_of_their_initial_state_shifts_in_PBEsol_eV": 0.35, "slope_of_the_layer's_initial_state_shifts_along_z_in_PBEsol_eV_per_nm": -0.35, "part of the line that is screening by the other layers, in the continuum model, eV": 0.03}, {"line": "O 1s", "layer": "amorphous Al₂O₃", "inner_atoms": 34, "of_which_a_hole_counts_in_the_mean": 3, "shift_eV": "the zero", "standard_deviation_of_their_initial_state_shifts_in_PBEsol_eV": 0.35, "slope_of_the_layer's_initial_state_shifts_along_z_in_PBEsol_eV_per_nm": 0.39, "part of the line that is screening by the other layers, in the continuum model, eV": -0.05}], "the_same_atoms_in_the_clean_stack": [{"atom": "In20", "place": "0.7 Å into the amorphous InGaZn₄O₇ from interface 2", "bonds_angstrom": {"O109": 2.134, "O226": 2.215, "O240": 2.227, "O135": 2.227, "O139": 2.303, "O120": 2.324}, "iao_charge": 1.25, "In 3d shift, eV": {"HSE06": 0.41, "r²SCAN": 0.43, "PBEsol": 0.36}, "parts_of_PBEsol's_shift_eV": {"initial_state": 0.27, "final_state": 0.09}}, {"atom": "O139", "place": "2.5 Å into the amorphous InGaZn₄O₇ from interface 2", "bonds_angstrom": {"In21": 2.09, "In17": 2.122, "In20": 2.303}, "bond_angles_degrees": [85, 102, 155], "iao_charge": -0.94, "O 1s shift, eV": {"HSE06": -0.53, "r²SCAN": -0.54, "PBEsol": -0.56}, "parts_of_PBEsol's_shift_eV": {"initial_state": -0.42, "final_state": -0.14}}], "with_the_defect": [{"charge": "0", "net_spin_moment_mu_B": 0, "Fermi levels at which our DFT code's HSE06 has it lowest of the charges that stayed at the defect, in eV over the valence edge of amorphous InGaZn₄O₇ where that layer comes nearest, in a gap of 2.47 eV": [0.0], "place": "6.4 Å into the amorphous InGaZn₄O₇ from interface 2", "new_bonds_angstrom": {"In13–O139": 2.24, "In17–O274": 2.09, "In20–O274": 2.17, "In21–O274": 2.06, "Zn36–O139": 2.06, "Zn64–O131": 2.26, "O131–O139": 1.45}, "broken_bonds_angstrom": {"In12–O108": 2.7, "In13–O131": 2.88, "In17–O139": 4.99, "In20–O139": 4.75, "In21–O131": 3.02, "Zn36–O131": 2.8, "Zn64–O90": 2.59, "Zn64–O219": 2.74}, "atoms_with_a_hole": [{"atom": "O274", "which": "added, and now on one of the stack's own sites", "place": "2.5 Å into the amorphous InGaZn₄O₇ from interface 2", "bonds_angstrom": {"In21": 2.06, "In17": 2.087, "In20": 2.17}, "bond_angles_degrees": [90, 108, 160], "iao_charge": -0.89, "O 1s shift, eV": {"HSE06": -0.61, "r²SCAN": -0.62, "PBEsol": -0.64}, "parts_of_PBEsol's_shift_eV": {"initial_state": -0.59, "final_state": -0.05}, "size_check_eV": -0.02}, {"atom": "In20", "which": "bonded to the added O", "place": "0.6 Å into the amorphous InGaZn₄O₇ from interface 2", "bonds_angstrom": {"O109": 2.147, "O274": 2.17, "O135": 2.204, "O226": 2.226, "O240": 2.287, "O120": 2.414}, "iao_charge": 1.25, "In 3d shift, eV": {"HSE06": 0.3, "r²SCAN": 0.32, "PBEsol": 0.26}, "parts_of_PBEsol's_shift_eV": {"initial_state": 0.15, "final_state": 0.11}, "change_eV": {"HSE06": -0.11, "r²SCAN": -0.1, "PBEsol": -0.1}, "parts_of_PBEsol's_change_eV": {"initial_state": -0.12, "final_state": 0.02}, "size_check_eV": -0.01}, {"atom": "O139", "which": "1.5 Å from the defect's centre", "place": "5.2 Å into the amorphous InGaZn₄O₇ from interface 2", "bonds_angstrom": {"O131": 1.454, "Zn36": 2.063, "In13": 2.237, "In21": 2.275}, "iao_charge": -0.54, "O 1s shift, eV": {"HSE06": 2.45, "r²SCAN": 2.33}, "change_eV": {"HSE06": 2.98, "r²SCAN": 2.87}, "size_check_eV": -0.04}], "near_atoms_angstrom": {"O131": [0.0, 0.0, 0.0], "O139": [-0.59, -0.64, -1.16], "Ga11": [0.16, 1.87, -0.43], "Zn64": [-0.83, 0.21, 2.08], "O90": [0.9, 2.02, 1.38], "O108": [1.83, 1.14, -1.53], "O85": [-1.61, 2.09, -0.92], "Zn36": [-2.3, 0.45, -1.53], "In13": [-1.82, -2.23, -0.17], "O98": [0.0, -2.9, 0.81], "In21": [0.91, -0.38, -2.85], "O112": [-2.02, -1.37, 1.81], "O88": [0.64, -0.67, 2.9], "O224": [2.12, -1.78, -1.7], "In18": [3.25, -0.31, -0.66], "Zn55": [2.11, 0.61, 2.57], "O103": [-2.39, 1.45, 2.1], "O274": [0.3, 1.28, -3.91], "In20": [-0.61, 0.59, -5.75]}, "PBEsol's initial-state changes of the near atoms' lines, with no hole, eV": {"O131 1s": 1.38, "O139 1s": 2.41, "Ga11 2p": -0.14, "Zn64 2p": 0.23, "O90 1s": -0.11, "O108 1s": 0.03, "O85 1s": 0.19, "Zn36 2p": 0.14, "In13 3d": -0.03, "O98 1s": -0.01, "In21 3d": 0.02, "O112 1s": -0.03, "O88 1s": 0.22, "O224 1s": -0.01, "In18 3d": -0.01, "Zn55 2p": -0.06, "O103 1s": 0.29}}, {"charge": "−2", "net_spin_moment_mu_B": 0, "place": "2.2 Å into the amorphous InGaZn₄O₇ from interface 2", "new_bonds_angstrom": {"In19–O274": 2.07, "In20–O274": 2.07, "In21–O274": 2.13, "Zn25–O120": 2.15, "Zn34–O143": 2.26, "Zn47–O139": 2.04, "Zn56–O83": 2.24, "O120–Al189": 1.87}, "broken_bonds_angstrom": {"In19–O120": 4.01, "In20–O120": 3.16, "In21–O67": 3.81, "Zn25–O83": 2.55, "Zn39–O89": 2.63, "Zn56–O121": 3.15}, "atoms_with_a_hole": [{"atom": "O274", "which": "added", "place": "2.2 Å into the amorphous InGaZn₄O₇ from interface 2", "bonds_angstrom": {"In19": 2.065, "In20": 2.072, "In21": 2.135}, "bond_angles_degrees": [105, 125, 126], "iao_charge": -0.87, "O 1s shift, eV": {"HSE06": -1.12, "r²SCAN": -1.11, "PBEsol": -1.04}, "parts_of_PBEsol's_shift_eV": {"initial_state": -1.09, "final_state": 0.05}}, {"atom": "In20", "which": "bonded to the added O", "place": "0.6 Å into the amorphous InGaZn₄O₇ from interface 2", "bonds_angstrom": {"O274": 2.072, "O109": 2.103, "O135": 2.182, "O240": 2.19, "O226": 2.253}, "iao_charge": 1.24, "In 3d shift, eV": {"HSE06": -0.47, "r²SCAN": -0.41, "PBEsol": -0.36}, "parts_of_PBEsol's_shift_eV": {"initial_state": -0.52, "final_state": 0.16}, "change_eV": {"HSE06": -0.89, "r²SCAN": -0.83, "PBEsol": -0.72}, "parts_of_PBEsol's_change_eV": {"initial_state": -0.78, "final_state": 0.06}}, {"atom": "O139", "which": "2.8 Å from the defect's centre", "place": "2.6 Å into the amorphous InGaZn₄O₇ from interface 2", "bonds_angstrom": {"Zn47": 2.036, "In21": 2.11, "In17": 2.161}, "bond_angles_degrees": [98, 106, 140], "iao_charge": -1.0, "O 1s shift, eV": {"HSE06": -1.11, "r²SCAN": -1.08, "PBEsol": -1.02}, "parts_of_PBEsol's_shift_eV": {"initial_state": -0.96, "final_state": -0.06}, "change_eV": {"HSE06": -0.58, "r²SCAN": -0.53, "PBEsol": -0.46}, "parts_of_PBEsol's_change_eV": {"initial_state": -0.53, "final_state": 0.07}}], "near_atoms_angstrom": {"O274": [0.0, 0.0, 0.0], "In19": [-1.44, -1.48, 0.03], "In20": [0.49, 1.14, -1.66], "In21": [1.7, 0.12, 1.28], "O120": [2.51, -0.91, -0.36], "O97": [-2.45, 0.1, 1.2], "O139": [1.95, 1.98, 0.32], "O226": [-0.94, 2.64, -0.77], "Zn59": [-2.36, 1.77, 0.18], "O113": [-1.65, -1.12, -2.19], "Zn36": [-1.28, 0.87, 2.57], "O131": [0.56, 0.23, 3.06], "Zn44": [1.73, -2.56, -0.92], "O69": [-0.1, -3.22, -0.19], "O271": [-1.28, -2.18, 2.11], "O109": [2.02, 0.14, -2.7], "O135": [-0.63, 1.1, -3.53]}, "PBEsol's initial-state changes of the near atoms' lines, with no hole, eV": {"In19 3d": -0.65, "In20 3d": -0.78, "In21 3d": -0.48, "O120 1s": -1.24, "O97 1s": -0.65, "O139 1s": -0.53, "O226 1s": -0.57, "Zn59 2p": -0.43, "O113 1s": -0.86, "Zn36 2p": -0.36, "O131 1s": -0.4, "Zn44 2p": -0.69, "O69 1s": -0.27, "O271 1s": -0.7, "O109 1s": -1.03, "O135 1s": -0.32}}], "agreement_of_the_functionals_on_the_changes": {"margin": 0.1, "all methods": {"on_each_atom's_sign": {"agree": 3, "disagree": 0, "too_close_to_tell": 1}, "on_each_pair's_order": {"agree": 6, "disagree": 0}}, "r²SCAN against HSE06": {"on_each_atom's_sign": {"agree": 3, "disagree": 0, "too_close_to_tell": 1}, "on_each_pair's_order": {"agree": 6, "disagree": 0}, "mean_difference": 0.0025, "mean_absolute_difference_as_percent_of_the_mean_size": 5.0, "mean_absolute_difference_in_changes_between_atoms_as_percent_of_their_mean_size": 4.6}, "PBEsol against HSE06": {"on_each_atom's_sign": {"agree": 2, "disagree": 0, "too_close_to_tell": 1}, "on_each_pair's_order": {"agree": 3, "disagree": 0}, "mean_difference": 0.1, "mean_absolute_difference_as_percent_of_the_mean_size": 19.0, "mean_absolute_difference_in_changes_between_atoms_as_percent_of_their_mean_size": 20.5}}, "median minutes for one hole on 32 CPUs, with each functional starting from the last one's orbitals": {"PBEsol": 6.7, "r²SCAN": 5.3, "HSE06": 56.0}, "run_times": ["single points of the ground state in VASP, in PBEsol, then r²SCAN, then HSE06, 3 runs (273 to 274 atoms): 3,577 to 5,432 s each on 32 vCPUs (AMD EPYC, Intel Xeon).", "single points with a core hole in VASP, in PBEsol, then r²SCAN, then HSE06, 17 runs (273 to 274 atoms): 2,804 to 10,407 s each on 32 vCPUs (AMD EPYC, Intel Xeon)."]}